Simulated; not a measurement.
{"fragment": "PF2", "formula": "PF2", "face": "IrSi(011)", "about": "Part of a network of reactions for the thermal atomic layer deposition of IrSi on itself. The slab was cut from the crystal at rev-vdW-DF2's lattice (a = 5.556, b = 3.295, c = 6.265 Å), and is 7.4 Å thick, with its lowest 50% of atoms held and Si outermost. In rev-vdW-DF2 it had the lowest surface energy, by only 1 to 3%, of 38 endings of 9 low-index faces that aren't polar, each in its smallest cell, at chemical potentials midway between those of the film's equilibria with its two neighbouring solids. In rev-vdW-DF2's tests of this slab with Cl, CO and an adatom, a finer k-mesh than the energies' moved an energy of adsorption by up to 0.03 eV (1.6%), and more held layers by 0.07 eV (4.1%), where the percentages are of those energies' mean size.", "method": "Plane-wave PAW DFT. rev-vdW-DF2 made the structures and vibrations, from starts that learned potentials proposed, and r²SCAN+rVV10, optB88-vdW and RPBE are single points on those structures. optB88-vdW is close kin to rev-vdW-DF2, so their agreement shows little, and RPBE has no dispersion, so it binds large fragments too weakly. A star marks what is adsorbed. Each fragment is alone in its cell on a clean face, where a film that grows is crowded and rough. Energies are electronic, with no zero-point energy unless they say so. The slab is Ir48Si48, with its lowest 48 atoms held, in a cell of 1.57 nm² by 22.5 Å, with a dipole correction. Its k-mesh is 2×2 shifted for structures and 2×2 shifted for energies, which are extrapolated from a Gaussian smearing of 0.2 eV. Each energy had a search for lower electronic states. rev-vdW-DF2's also tested for a magnet, and the other methods have spin only where it found one. Free molecules and solids were relaxed in rev-vdW-DF2 too, in cells and meshes of their own, and each method has one cutoff for them and the slab. Atoms count as bonded within 1.22 times the sum of their covalent radii plus 0.1 Å, and hollows of different stacking aren't told apart. Wavenumbers are with the slab held still, so by the reduced mass the stretch of a bond to one of its atoms is too low, by up to about half where that atom is much the lighter.", "search": "The learned potential PET-MAD relaxed 48 starts, which were made by docking it at random sites. It then tried 32 changes to the lowest. Another learned potential relaxed 48 more starts. DFT relaxed 2 of the proposed structures.", "known_errors": ["Against 9 binding energies of H, O and small molecules on Ru, Rh and Ir, derived from measurements, the mean absolute error was 0.33 eV (29% of the mean size) in rev-vdW-DF2, 0.49 (43%) in r²SCAN+rVV10, 0.33 (29%) in optB88-vdW and 0.29 (25%) in RPBE. In rev-vdW-DF2, all of them were too strong. RPBE's error is mostly that of NH₃ and two alkanes, which it binds too weakly or not at all. In rev-vdW-DF2, 7 differences between them of over 0.2 eV (0.61 on average) were 25% off, and 100% had the right sign. So rev-vdW-DF2 missed our pass mark (0.2 eV and 25%, with differences under 50% off and 85% right in sign). Trends between faces are barely tested. No measured case had a halogen, a precursor or a large ligand, or was on Mo or a compound.", "A random 75 early fragments were searched again, about three times as hard and from another seed. In rev-vdW-DF2 that found a state over 0.1 eV lower (3% of a mean formation energy) in 6 of them, by at most 0.8 eV. The larger ones among them had had about 50 to 65 starts on PET-MAD, where later ones have 112."], "first_starts_that_became_something_else_on_PET-MAD": {"PF* + F*": 15, "2 F* + P*": 1}, "formation_energy_eV": {"reaction": "2 HF(g) + PH3(g) → PF2* + 2.5 H2(g)", "rev-vdW-DF2": -2.25, "r²SCAN+rVV10": -2.52, "optB88-vdW": -2.29, "RPBE": -1.48, "range": "1.04 eV, 49% of their mean size (0.27 eV without RPBE)", "signs": "agree"}, "in_rev-vdW-DF2": {"bonded": "P to 2 Ir", "bonds_to_the_slab_Å": {"P2–Ir(s)": [2.23, 2.23]}, "own_bonds_Å": {"F1–P2": 1.6, "P2–F3": 1.59}, "bader_charge_e": 0.12, "bader_charges_e": {"F1": -0.8, "P2": 1.72, "F3": -0.8}, "work_function_eV": {"clean": 4.95, "with_it": 4.99}, "d_band_centre_of_the_bonded_atoms_when_clean_eV": -2.11, "largest_move_of_a_slab_atom_Å": 0.35, "wavenumbers_cm-1": "59 127 135 213 237 362 413 783 813", "poses_and_their_eV_above_it_on_the_structures_mesh": [["P to 2 Ir", 0.0], ["P to 2 Ir and 1 Si", 0.6]], "structure_Å": "F1 0.00 0.00 2.35; P2 0.97 0.76 1.33; F3 1.65 1.69 2.42; Ir(s) 0.12 1.70 -0.50; Ir(s) 2.18 -0.22 -0.26"}, "run_times": ["a search for a fragment's poses with the learned potential PET-MAD (99 atoms): 185 s on 16 vCPUs (AMD EPYC).", "relaxations with a learned potential, and not DFT (99 atoms): 13 s on one shared H100.", "rev-vdW-DF2 relaxation of a slab, 3 runs (96 to 99 atoms): 55 to 115 s each on 16 vCPUs (AMD EPYC).", "rev-vdW-DF2 single point on a slab, with a search for lower electronic states, 3 runs (96 to 99 atoms): 24 to 946 s each on 16 vCPUs (AMD EPYC, Intel Xeon).", "r²SCAN+rVV10 single point on a slab, with a search for lower electronic states, 2 runs (96 to 99 atoms): 126 to 253 s each on 16 vCPUs (AMD EPYC, Intel Xeon).", "optB88-vdW single point on a slab, with a search for lower electronic states, 2 runs (96 to 99 atoms): 24 to 29 s each on 16 vCPUs (AMD EPYC).", "RPBE single point on a slab, with a search for lower electronic states, 2 runs (96 to 99 atoms): 22 to 76 s each on 16 vCPUs (AMD EPYC, Intel Xeon).", "rev-vdW-DF2 force constants of an adsorbate by finite differences in the DFT code (99 atoms): 1,152 s on 16 vCPUs (Intel Xeon)."]}